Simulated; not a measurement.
{"formula": "Nb2F5", "space_group": "Im-3m", "property": "relaxed structure and formation energy", "method": {"name": "r²SCAN", "program": "dft", "known_error": "On oxides and halides in our tests, it missed measured formation enthalpies by 0.07 eV per atom and volumes by 1% on average. Its competing phases and elements may have used any of our builds. Put on one zero, their energies agreed within 0.13 meV per atom in nine of ten, but about one magnetic run in fifty ended in another state."}, "notes": ["A learned potential took the relaxation's first steps, and DFT finished it. No distortion of lower symmetry was looked for, except any that an order of spins or orbitals brings, so the crystal may be unstable against one.", "The hull is built from a list of measured and predicted phases of these elements, in the same method. Most of those were relaxed by a learned potential and then loosely by DFT, which in a few left the potential's cell as it was.", "In our tests the cohesive energies of 22 transition metals missed by 0.4 eV per atom on average, and a compound carries its elements' errors in proportion.", "A label such as F1 counts that element's sites, in the structure's order.", "The formation energy is relative to bcc Nb and F₂ molecules.", "Our list of phases has no other structure of this formula, so none was compared.", "r²SCAN can choose the wrong magnetic order, or give one to a crystal that really has none."], "caution": "Some of these results are doubtful; see the notes after them.", "values": {"formation_energy_eV_per_atom": -3.022, "energy_above_hull_meV_per_atom": 0, "cohesive_energy_eV_per_atom": 5.49, "band_gap_eV": 0.32, "gap_is_direct": false, "least_direct_gap_eV": 1.28, "density_g_per_cm3": 5.07, "volume_Å3_per_atom": 13.14, "magnetic_order": "ferromagnetic", "kind_of_order_is_decided_in_this_method": false, "net_moment_μB_per_formula_unit": 0.33, "dimensions_of_bonding": 3, "is_polar": false, "nearest_neighbours_Å": {"Nb–F": 2.06}, "neighbours": {"Nb": "5 F (4 at 2.06 and 1 at 2.13 Å) and 4 Nb at 2.79 Å [NbF₅ square pyramid]", "F1": "2 Nb at 2.13 Å (180° apart)", "F2": "2 Nb at 2.06 Å (85° apart)"}, "lowest_mixture_of_other_formulas": [{"formula": "NbF4", "space_group": "I4/mmm", "share_of_atoms": 0.893, "formation_energy_eV_per_atom": -3.229, "structure_is_from": "the Materials Project"}, {"formula": "Nb", "share_of_atoms": 0.107}], "energy_above_that_mixture_meV_per_atom": -139}, "measured": ["Measured at an unlisted temperature: a = 8.190 Å (Schäfer et al., Journal of the Less-Common Metals 9, 95, 1965; COD 1538553). The relaxed volume is 0.4% larger. In the measured cell, the relaxed fractional coordinates put every atom within 0.02 Å of its measured place.", "Measured: density 4.91 g/cm³ (cubic).", "Measured: volume 13.08 Å³/atom (diffraction)."], "structure": {"cell": {"a": 8.202}, "sites": [["Nb", "12e", 0.2404, 0, 0], ["F", "6b", 0, 0.5, 0.5], ["F", "24h", 0, 0.2514, 0.2514]], "relaxed_in": "r²SCAN", "before_relaxation": {"source": "a measured one from the Crystallography Open Database", "space_group": "Im-3m", "cell": {"a": 8.19}, "sites": [["Nb", "12e", 0.242, 0, 0], ["F", "6b", 0, 0.5, 0.5], ["F", "24h", 0, 0.25, 0.25]]}}, "notes_on_the_results": {"notes": ["No state with opposed spins was obtained to compare with parallel ones, so the kind of order isn't decided.", "Through its 5 F, Nb shares corners with 5 Nb (Nb–F–Nb 85 to 180°).", "The relaxed crystal is itself among the listed phases, one from the Materials Project, and the Materials Project or the COD lists a sample in its space group.", "The band gap runs from the top of the valence bands at Γ in the majority spin to the bottom of the conduction bands at H in the other. The least direct gap within one spin lies at Γ.", "In r²SCAN, a gap as narrow as this crystal's is often half the real one, or less."]}, "run_times": {"relaxation_and_ground_state": ["r²SCAN single point, 6 runs (21 atoms): from 5 s (4×4×4 k-mesh, light settings) to 25 s (6×6×6 k-mesh, spin-polarised) on 4 vCPUs, summing to 77 s.", "r²SCAN relaxation (21 atoms, 4×4×4 k-mesh, spin-polarised, 5 steps): 13 s on 4 vCPUs (Intel Xeon Platinum 8559C).", "r²SCAN single point with band energies, 2 runs (21 atoms, 6×6×6 k-mesh, spin-polarised): 8 s (bands at 4 k-points) and 11 s (bands at 30 k-points) on 16 vCPUs (AMD EPYC).", "Together these used 11 vCPU-minutes."]}}